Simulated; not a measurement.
{"formula": "SnPO3F", "space_group": "P2_1/c", "property": "vacancy", "of": {"defect": "P vacancy", "charge": 0}, "method": {"name": "r²SCAN+rVV10 supercell, relaxed in a fixed cell", "program": "dft", "known_error": "In 25 pure metals the vacancy's energy was 0.3 eV from the measured one on average and up to 1.1 eV off, and five vacancies other than O's in compounds with a gap were 0.2 to 1.1 eV too low; no alloy or metallic compound was checked, and of magnetic compounds only two oxides, whose O vacancies were 0.3 and 0.9 eV too high."}, "notes": ["Only the neutral defect was calculated, though in a crystal with a gap a charged one may cost less.", "The values leave out spin–orbit coupling.", "The remaining notes are on the crystal's structure and ground state.", "The gap in r²SCAN+rVV10 is typically 20 to 30% too narrow, by our tests."], "values": {"formation_energy_with_its_atom_put_in_its_element_eV": null, "element_as": null, "change_of_net_moment_muB": null}, "structure": {"cell": {"a": 4.623, "b": 12.443, "c": 6.099, "beta": 98.1}, "sites": [["Sn", "4e", 0.0289, 0.1249, 0.2655], ["P", "4e", 0.4029, 0.6483, 0.8419], ["O", "4e", 0.2132, 0.7302, 0.7071], ["O", "4e", 0.2401, 0.5752, 0.9829], ["O", "4e", 0.3138, 0.1948, 0.5387], ["F", "4e", 0.4998, 0.5718, 0.6614]], "relaxed_in": "r²SCAN+rVV10", "starting_structure": "a calculated one from the Materials Project"}, "ground_state": {"method": "r²SCAN+rVV10", "program": "dft", "energy_above_hull_meV_per_atom": 0, "magnetic_order": "none"}, "notes_on_the_results": {"notes": ["Its energy isn't settled. Of the 61 atoms over 5.0 Å away, it moves 3 by more than the 0.5 Å that is allowed. The largest such move is F's 0.78 Å, so the supercell may be too small for it, or the crystal unstable. In a supercell of 96 atoms that repeats every 10.3 Å, the calculation gave 9.05 eV for the vacancy, against black P (space group Cmce; measured enthalpies usually start from red P or else from white P, which lies higher). The cell's net moment changed by 1.00 μB. A lone vacancy's energy in this crystal may be very different, so nothing here counts as a value. A learned potential (PET-OMat) gave DFT its first guess. Ten further starting structures for DFT had a new bond or two between the vacancy's anions, or one anion moved into the empty site. One of the first kind gave the lowest form, though those anions moved apart again."]}, "run_times": {"this_property": ["The learned potential PET-OMat, relaxations of a supercell with a vacancy (95 atoms, 1 defect position): 3.8 min on 16 vCPUs (AMD EPYC).", "r²SCAN+rVV10 relaxation in a fixed cell, 27 runs (6 k-points): from 60 s (95 atoms, 10 steps) to 4.5 min (95 atoms, 18 steps) on 16 vCPUs, summing to 50 min.", "r²SCAN+rVV10 single point, 29 runs: from 10 s (24 atoms, 64 k-points) to 93 s (95 atoms, 16 k-points, spin-polarised) on 16 vCPUs (AMD EPYC), summing to 22 min.", "r²SCAN+rVV10 single point (24 atoms, 24 k-points): 16 s on 4 vCPUs (AMD EPYC).", "Together these used 20 vCPU-hours.", "Its runs, timed or not, include those on the perfect crystal, but not any shared ones behind its element's energy."]}}